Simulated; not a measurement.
{"formula": "TlCr2OsO8", "space_group": "Cmmm", "property": "orbital make-up of the electronic states", "method": {"name": "r²SCAN+U (U = 1 eV on Cr), with Löwdin's projections of the states", "program": "our DFT code", "known_error": "In our tests on eleven compounds of Cr to Ni, VASP's U, which acts on other orbitals than our DFT code's, gave the d states 1 to 9 points more of the valence edge, in one made the lowest empty state another band's, and moved the d states' centre up by up to 0.4 eV and the anion's p down by up to 0.6 in the five where those were compared, while another choice of orbitals often changes a share by 10 to 60% of itself."}, "notes": ["Our DFT code projects the states on free atoms' orbitals, made orthogonal by Löwdin's method, and our own script averages over energy, so counts and shares are approximate.", "A shell's centre is the mean energy of the middle 80% of its filled states, over all its element's atoms, and its marks are the means around their 10% and 90% points. Its count includes its share of the bonds, so a formally empty shell has one too.", "What a shell has below the lowest energy that is counted, as in the 2s bands of N, O and F, is left out, so its count can be short.", "Energies are from the Fermi level, and states are counted down to −12 eV, or −17 for Tl 6s. A shell may have gaps between its marks, so its centre is a mean and needn't be a level. Weight in a distant band can pull a mark far out, and the centre too.", "The U lowers the filled states of the shell that it acts on and raises the empty ones, so these figures depend on its size.", "Densities of states are of both spins, and are converged to about 5%, except beside narrow peaks and in dips. Those at the Fermi level are averaged over about 0.1 eV, so beside a steep edge they take in its tail.", "The rest of the states lies in shells that aren't named, such as most elements' outer s, or in no orbital, as between the atoms. Most metals' empty p shells aren't projected on, so their neighbours' counts and shares take in part of that weight.", "These states are calculated without spin–orbit coupling, which would split Os 5d and Tl 6p.", "The remaining notes are on the crystal's structure and ground state.", "r²SCAN+U can choose the wrong magnetic order, or give one to a crystal that really has none."], "caution": "The crystal's structure or ground state is in some doubt; see the notes after the results.", "values": {"filled_shells": {"Tl 6s": {"electrons_per_atom": 0.8, "centre_eV": -5.98, "lower_mark_eV": -8.1, "upper_mark_eV": -2.0}, "Tl 6p": {"electrons_per_atom": 0.6, "centre_eV": -4.48, "lower_mark_eV": -7.0, "upper_mark_eV": -1.5}, "Cr 3d": {"electrons_per_atom": 4.0, "centre_eV": -2.86, "lower_mark_eV": -6.0, "upper_mark_eV": -0.7}, "Os 5d": {"electrons_per_atom": 5.0, "centre_eV": -5.63, "lower_mark_eV": -7.8, "upper_mark_eV": -0.8}, "O 2p": {"electrons_per_atom": 4.9, "centre_eV": -3.94, "lower_mark_eV": -7.2, "upper_mark_eV": -1.5}}, "states_at_the_fermi_level_per_eV_per_atom": 0.31, "mean_states_per_eV_per_atom_in_ranges_from_the_fermi_level": {"−1.5 to 0 eV": 0.36, "−0.3 to 0 eV": 0.34, "0 to 0.3 eV": 0.19, "0 to 1.5 eV": 0.28}, "shares_at_the_fermi_level_percent": {"O 2p": 43, "Os 5d": 36, "Cr 3d": 14, "Tl 6s": 1, "Tl 6p": 1, "the rest": 5}, "states_at_the_fermi_level_per_eV_per_atom_of_its_element": {"Tl 6s": 0.052, "Tl 6p": 0.036, "Cr 3d": 0.25, "Os 5d": 1.32, "O 2p": 0.2}}, "structure": {"cell": {"a": 6.422, "b": 6.486, "c": 6.376}, "sites": [["Tl", "2a", 0, 0, 0], ["Cr", "4l", 0, 0.5, 0.2543], ["Os", "2d", 0, 0, 0.5], ["O", "4g", 0.3231, 0, 0], ["O", "4h", 0.2964, 0, 0.5], ["O", "8n", 0, 0.2043, 0.2899]], "relaxed_in": "r²SCAN+U (U = 1 eV on Cr)", "starting_structure": "a calculated one from the Alexandria database"}, "ground_state": {"method": "r²SCAN+U", "program": "our DFT code", "energy_above_hull_meV_per_atom": 110, "magnetic_order": "antiferromagnetic"}, "notes_on_the_results": {"notes": ["Within 1.5 eV of the Fermi level the density of states, per eV and atom and averaged over about 0.1 eV, is highest (0.68) at +0.60 eV. It stays above half of that from +0.43 to +0.93 eV. Within 1.5 eV of the Fermi level it is lowest (0.000) at the upper end of that range.", "The remaining notes are on the crystal's structure and ground state.", "The electrons with a U may settle in several states, and this is the lowest that a search found in this cell.", "The crystal comes out as a metal with its U, which suits insulators: a U favours moments, and an order of charges or orbitals that would open a gap can be missed."]}, "run_times": {"this_property": ["Our DFT code, r²SCAN+U single point with density of states (24 atoms, 192 k-points, 1,320-point k-mesh for the density of states, spin-polarised): 7.5 min on 16 vCPUs (Intel Xeon)."]}}